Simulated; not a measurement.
{"formula": "KLiZrTe3", "space_group": "P2_1/m", "property": "refractive index and optical absorption", "method": {"name": "r²SCAN+rVV10 by independent particles, moved to HSE06's gap, without excitons, local fields, phonons or spin–orbit coupling", "program": "dft", "known_error": "In our tests on 54 crystals with direct gaps over 1.2 eV, it missed the refractive index measured below the gap by 3% on average, while Abbe numbers were about a quarter too high, and absorption near the edge was often only half the measured."}, "notes": ["If p, d or f levels of Te form a band edge, spin–orbit coupling mixes them, which can brighten a weak or forbidden transition, though not one that parity forbids, and can shrink the spread between polarisations.", "The remaining notes are on the crystal's structure and ground state.", "Without spin–orbit coupling, a narrow gap in r²SCAN+rVV10 of a compound of Sb, Te, Hg or Tl can be too wide as well as too narrow.", "With spin–orbit coupling a gap in r²SCAN+rVV10 is usually too narrow, so it needn't be nearer the real one than the gap without."], "caution": "Some of these results are doubtful; see the notes after them.", "values": {"refractive_index_at_long_wavelengths": 2.95, "electronic_permittivity": 8.7, "refractive_index_at_589_nm": 3.54, "refractive_index_at_589_nm_by_polarisation": {"at 17° from a": 3.01, "along b": 3.65, "at 35° from c": 3.91}, "birefringence_at_long_wavelengths": 0.603, "birefringence_at_589_nm": 0.903, "abbe_number": null, "onset_of_direct_absorption_at_1_per_μm_eV": 1.1, "onset_above_band_gap_eV": 0.18, "onset_of_direct_absorption_at_10_per_μm_eV": 1.34, "direct_absorption_at_589_nm_per_μm": 15, "efficiency_of_an_ideal_solar_cell_0.5_μm_thick_by_direct_absorption_percent": 26.5}, "structure": {"cell": {"a": 9.189, "b": 4.243, "c": 10.136, "beta": 107.98}, "sites": [["K", "2e", 0.2171, 0.25, 0.2621], ["Li", "2e", 0.0777, 0.25, 0.6004], ["Zr", "2e", 0.6824, 0.25, 0.1597], ["Te", "2e", 0.114, 0.25, 0.8761], ["Te", "2e", 0.5442, 0.25, 0.8508], ["Te", "2e", 0.7644, 0.25, 0.4523]], "relaxed_in": "r²SCAN+rVV10", "starting_structure": "a calculated one from the Alexandria database"}, "ground_state": {"method": "r²SCAN+rVV10", "program": "dft", "energy_above_hull_meV_per_atom": 1, "magnetic_order": "none"}, "notes_on_the_results": {"notes": ["Every transition is moved up by 0.31 eV, which makes the least direct gap 0.92 eV, as in HSE06. That is also its band gap.", "The transition across r²SCAN+rVV10's least direct gap, at Γ, is forbidden or nearly so: its Kane energy 2|p|²/m is under 0.01 eV. The first transition at that point whose mean Kane energy is 1 eV or more lies 0.21 eV higher.", "Some polarisation reaches 1 per μm at 1.05 eV, and at 1.34 eV all of them do, a spread of 0.29 eV. The first polarisation lies along b and the last at 15° from c, 90° apart.", "Up to 8 eV, the mean ε₂, smoothed by 0.1 eV, has peaks of 4.2 at 1.4 eV, 9.0 at 2.6 eV, 7.9 at 4.3 eV and 6.9 at 6.9 eV.", "Light of 589 nm lies above the direct gap, so the index there is the real part of a complex one, which we haven't tested and which can change fast with the wavelength. The mean index doesn't rise from 656 nm to 486, where it is 3.28 and 3.19, so it has no Abbe number.", "Sunlight (AM1.5G) offers 51.9 mA/cm² above the band gap of 0.92 eV, of which a film 500 nm thick on a mirror, with no reflection at its front, absorbs 45.3. With only the radiative loss of a perfect absorber with that gap, a film's efficiency would be 26.5%.", "Spin–orbit coupling, which is left out, narrows the least direct gap by 0.28 eV, and may move the onsets by as much. A solar cell's efficiency could be far from this one.", "The onsets share the error of HSE06's gap. In our tests on 27 semiconductors to which it gave under 1 eV, HSE06 missed the measured gap by 0.2 eV on average."]}, "run_times": {"this_property": ["HSE06 single point with band energies (12 atoms, 48 k-points, bands at 3 k-points): 26 s on 32 vCPUs (Intel Xeon).", "r²SCAN+rVV10 single point with independent-particle optics (12 atoms, 84 k-points, 42-point k-mesh for the optics, 148 bands, k·p interpolation between the k-points): 38 s on 16 vCPUs (Intel Xeon).", "r²SCAN+rVV10 single point with independent-particle optics (12 atoms, 84 k-points, 1 k-point for the optics, 30 empty bands): 35 s on 16 vCPUs (Intel Xeon).", "Together these used 33 vCPU-minutes."]}}